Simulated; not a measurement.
{"material": "amorphous SiO₂/largely crystalline HfO₂ with an oxide layer of 50% Ag and 50% Ge", "family": "dipole layers between amorphous silica and largely crystalline hafnia", "design": {"dopant": "Ag", "codopant": "Ge", "share": 50}, "added_cations_1e14_per_cm2": {"Ag": 3.63, "Ge": 3.63}, "method": "Learned potentials made this structure. NEP89 quenched the two films, and PET-MAD relaxed them, and then, with every mass set to 25 u, melted the middle of the stack at 5000 K, held it at 3200 K for 4.5 ps, cooled it to 1400 K in 9 ps and then to 100 K, and relaxed it. r²SCAN at 500 eV (PAW, Γ point, dipole correction) then relaxed it for up to 12 steps, towards 0.12 eV/Å. Atoms tagged 0 stayed where the potentials put them, and those tagged 2 moved as one body. The undoped stacks' and crystalline oxides' values were calculated beforehand in the DFT code, with the same PAW files. A threshold shift is the vacuum step of a blank, which is the same stack with a layer of HfO₂, less this stack's.", "check_against_measurements": "This method missed its check: for six elements, differences between mean shifts were 0.32 V off, where 0.25 was allowed and predicting no change gives 0.44. That supports a large change's direction, and not its size. The other quantities are unchecked. No measured shift was compared for Ag. No measured shift was compared for Ge.", "limits": "There is no silicon channel, gate metal or fixed charge, and the layer was put at the interface by hand. The potentials have no explicit long-range electrostatics. PET-MAD's energies favour large dipoles more than r²SCAN's do, so it probably exaggerates differences between layers. The slab's free faces can set its gap. The melt's height is fixed by an assumed volume for each oxide, which the added thickness mostly repeats.", "note": "This is one small glass. Its step scatters from glass to glass by 0.6 to 1.2 V, depending on the layer, so only the mean of many is a prediction. A state's shares are as the DFT code divides it among the atoms, and another division would give other shares.", "zero_of_the_shifts": "The blank only adds HfO₂ to HfO₂, which should shift nothing, yet its vacuum step lies 0.26 ± 0.05 V from that of the stack with no layer, for an unknown cause. So the zero of these shifts is unsure by about that much, and those from the blank were mostly more negative than the measured ones.", "threshold_shift_of_all_cells_V": {"mean": -0.768, "standard_error": 0.079, "cells": 123, "mean_from_the_stack_with_no_layer": -0.512}, "r2SCAN": {"vacuum_step_hafnia_less_silica_eV": -0.515, "slab_gap_eV": 2.716, "highest_filled_state_shares": {"O": 0.31, "Si": 0.0, "Hf": 0.01, "Ag": 0.67, "Ge": 0.01}, "lowest_empty_state_shares": {"O": 0.51, "Si": 0.03, "Hf": 0.28, "Ag": 0.09, "Ge": 0.09}, "threshold_shift_V": -1.391, "largest_force_left_eV_per_angstrom": 0.055, "dopants": {"Ag": {"effective_coordination_number": 3.38, "oxygen_bond_angstrom": 2.306, "share_of_its_oxygens_on_Si": 0.53, "share_of_its_oxygens_on_Hf": 0.4}, "Ge": {"effective_coordination_number": 4.02, "oxygen_bond_angstrom": 1.772, "share_of_its_oxygens_on_Si": 0.38, "share_of_its_oxygens_on_Hf": 0.56}}, "Si_O_Si_bridges": 44, "oxygens_on_one_Si": 8, "O_O_bonds": 0}, "structure_from_the_learned_potentials": {"cell_angstrom": [10.5, 10.5, 29.0], "elements": "O O O O O Si O Si O O O O Si O Si O Si O Si O O O O Si O Si Si Si O Si O O O Si O Si Si O Si Si O O Si O O Si O Si O O O O O O O Si Si O O O O Si O O O O O O Si O O Si O Hf O O O O Hf Hf O O Hf O O Hf O O Hf O Hf O O O O O Hf O Hf O O O O O O O Hf O O O Hf Hf Hf O O Hf O Hf Hf O O O Hf Hf Hf O O O O O O Hf Hf Hf O O Hf O O O O O O Hf O Ag O O O Ag O Ag Ag O O Ge Ge O Ge O O Ge", "tags": "000101110101011001100000000101101110000000101101110011000101111110111101122221211211221121212222121122221221211221121212221111222112111211111212111111111111111111", "positions_angstrom": [[1.98, 3.914, 8.008], [7.871, 2.614, 8.126], [5.545, 5.747, 6.63], [4.978, 7.822, 10.337], [4.013, 0.08, 6.049], [1.288, 1.368, 12.333], [3.162, 5.927, 9.418], [0.817, 4.453, 11.875], [9.98, 6.447, 5.248], [10.063, 1.228, 12.39], [4.756, 4.007, 8.397], [5.351, 1.406, 10.914], [0.583, 4.335, 8.737], [6.718, 9.707, 10.114], [4.074, 8.658, 11.396], [0.914, 9.46, 8.987], [7.845, 2.907, 6.51], [1.265, 3.009, 12.276], [2.083, 10.469, 9.629], [8.814, 4.104, 5.989], [8.344, 1.584, 5.675], [6.611, 7.559, 8.307], [1.002, 4.284, 5.594], [5.262, 9.753, 6.666], [1.362, 9.98, 6.473], [8.335, 0.04, 6.197], [10.143, 5.045, 6.088], [8.971, 0.441, 11.565], [5.351, 8.254, 6.042], [5.946, 4.353, 13.493], [9.407, 9.39, 11.257], [2.798, 0.661, 8.301], [9.824, 4.706, 12.443], [6.179, 0.085, 11.389], [3.145, 1.472, 12.402], [9.176, 7.733, 5.886], [5.084, 4.227, 6.828], [10.095, 8.07, 7.183], [2.203, 3.553, 6.42], [0.196, 9.522, 7.538], [6.27, 3.27, 6.26], [4.989, 9.603, 8.253], [4.236, 2.361, 11.643], [9.394, 0.018, 7.452], [8.673, 1.294, 10.194], [3.591, 4.459, 9.382], [2.123, 1.965, 6.115], [2.007, 6.93, 13.027], [7.479, 0.419, 12.282], [7.147, 4.933, 12.567], [6.756, 10.362, 6.537], [8.835, 9.25, 5.268], [0.636, 7.666, 12.567], [5.107, 9.633, 12.202], [10.26, 2.956, 8.91], [2.582, 0.539, 6.702], [6.294, 7.138, 6.759], [3.066, 9.487, 10.433], [7.734, 7.048, 6.078], [4.982, 5.598, 13.951], [8.323, 4.021, 10.375], [8.462, 5.08, 11.634], [6.552, 3.53, 14.775], [1.959, 5.444, 12.413], [1.39, 0.911, 10.698], [10.331, 5.324, 7.69], [3.529, 3.363, 10.534], [0.778, 4.864, 10.241], [8.75, 2.714, 9.475], [5.056, 3.295, 12.672], [3.7, 4.014, 6.011], [5.855, 8.642, 9.252], [8.718, 9.958, 18.987], [1.825, 7.419, 22.224], [5.323, 0.736, 23.752], [0.075, 1.05, 21.926], [5.322, 3.543, 23.69], [3.341, 6.343, 16.94], [8.826, 2.169, 22.22], [4.953, 1.296, 18.287], [0.142, 7.131, 18.145], [1.823, 0.736, 23.747], [3.815, 4.036, 19.652], [8.585, 2.164, 19.943], [5.326, 8.796, 23.698], [5.326, 7.42, 22.229], [3.813, 2.985, 17.95], [4.078, 8.518, 17.958], [3.576, 10.085, 23.324], [1.942, 8.118, 20.055], [0.077, 10.087, 23.322], [8.573, 8.068, 13.74], [3.574, 1.051, 21.932], [8.825, 5.984, 23.75], [5.32, 5.983, 23.752], [7.079, 8.828, 21.747], [1.384, 7.215, 16.451], [0.075, 6.303, 21.93], [9.782, 1.172, 18.401], [6.953, 7.732, 17.894], [1.823, 5.983, 23.745], [3.574, 6.303, 21.93], [1.821, 3.544, 23.685], [7.074, 6.304, 21.937], [6.693, 2.898, 17.685], [3.568, 3.573, 21.735], [0.072, 4.832, 23.314], [5.768, 10.282, 19.358], [0.074, 8.824, 21.744], [8.442, 5.001, 19.341], [1.965, 3.522, 17.079], [3.571, 4.833, 23.316], [5.324, 2.169, 22.223], [0.692, 10.454, 18.97], [5.371, 5.164, 19.275], [7.076, 10.086, 23.328], [5.318, 2.506, 20.076], [1.824, 2.168, 22.216], [7.182, 8.831, 19.572], [1.828, 8.794, 23.693], [8.824, 3.545, 23.688], [0.07, 3.574, 21.731], [0.841, 0.039, 15.595], [5.228, 6.786, 18.004], [0.002, 8.661, 19.547], [10.456, 3.16, 17.967], [7.073, 3.577, 21.737], [7.075, 1.054, 21.938], [8.826, 8.796, 23.702], [0.826, 5.243, 16.469], [3.331, 0.561, 19.1], [7.073, 4.834, 23.321], [7.212, 3.564, 19.638], [3.666, 9.254, 19.744], [8.812, 7.689, 20.194], [8.83, 0.737, 23.749], [9.822, 5.08, 17.92], [2.064, 4.5, 18.989], [5.582, 5.34, 16.533], [9.678, 0.66, 16.525], [1.751, 1.653, 16.423], [3.584, 8.827, 21.742], [8.707, 6.643, 11.202], [8.826, 7.422, 22.23], [0.126, 8.55, 15.737], [8.524, 8.115, 16.284], [5.268, 7.738, 20.053], [4.996, 7.923, 15.614], [3.261, 7.751, 12.415], [6.597, 8.03, 14.284], [2.376, 6.711, 14.607], [3.579, 1.741, 14.736], [1.48, 7.297, 9.817], [1.378, 0.498, 13.754], [4.824, 0.357, 16.454], [3.916, 5.604, 15.386], [6.86, 4.121, 16.389], [3.15, 4.032, 15.46], [9.382, 7.941, 12.264], [8.404, 4.898, 16.547], [2.426, 9.208, 16.078], [4.151, 9.253, 16.316]]}, "structure_after_r2SCAN": {"cell_angstrom": [10.5, 10.5, 29.0], "elements": "O O O O O Si O Si O O O O Si O Si O Si O Si O O O O Si O Si Si Si O Si O O O Si O Si Si O Si Si O O Si O O Si O Si O O O O O O O Si Si O O O O Si O O O O O O Si O O Si O Hf O O O O Hf Hf O O Hf O O Hf O O Hf O Hf O O O O O Hf O Hf O O O O O O O Hf O O O Hf Hf Hf O O Hf O Hf Hf O O O Hf Hf Hf O O O O O O Hf Hf Hf O O Hf O O O O O O Hf O Ag O O O Ag O Ag Ag O O Ge Ge O Ge O O Ge", "tags": "000101110101011001100000000101101110000000101101110011000101111110111101122221211211221121212222121122221221211221121212221111222112111211111212111111111111111111", "positions_angstrom": [[1.98, 3.914, 8.008], [7.871, 2.614, 8.126], [5.545, 5.747, 6.63], [5.029, 7.842, 10.338], [4.013, 0.08, 6.049], [1.296, 1.435, 12.303], [3.152, 5.976, 9.326], [0.774, 4.521, 11.864], [9.98, 6.447, 5.248], [10.07, 1.232, 12.386], [4.756, 4.007, 8.397], [5.38, 1.513, 10.923], [0.583, 4.335, 8.737], [6.706, 9.782, 10.09], [4.101, 8.697, 11.354], [0.914, 9.46, 8.987], [7.845, 2.907, 6.51], [1.2, 3.066, 12.232], [2.078, 10.478, 9.624], [8.814, 4.104, 5.989], [8.344, 1.584, 5.675], [6.611, 7.559, 8.307], [1.002, 4.284, 5.594], [5.262, 9.753, 6.666], [1.362, 9.98, 6.473], [8.335, 0.04, 6.197], [10.143, 5.045, 6.088], [8.952, 0.487, 11.564], [5.351, 8.254, 6.042], [5.923, 4.59, 13.383], [9.36, 9.452, 11.187], [2.798, 0.661, 8.301], [9.77, 4.796, 12.392], [6.169, 0.16, 11.372], [3.153, 1.598, 12.368], [9.176, 7.733, 5.886], [5.084, 4.227, 6.828], [10.095, 8.07, 7.183], [2.203, 3.553, 6.42], [0.196, 9.522, 7.538], [6.27, 3.27, 6.26], [4.989, 9.603, 8.253], [4.249, 2.478, 11.62], [9.394, 0.018, 7.452], [8.641, 1.364, 10.218], [3.57, 4.503, 9.338], [2.123, 1.965, 6.115], [1.99, 7.027, 12.945], [7.466, 0.455, 12.288], [7.091, 5.122, 12.391], [6.756, 10.362, 6.537], [8.835, 9.25, 5.268], [0.671, 7.772, 12.36], [5.086, 9.71, 12.162], [10.26, 2.956, 8.91], [2.582, 0.539, 6.702], [6.294, 7.138, 6.759], [3.096, 9.511, 10.385], [7.734, 7.048, 6.078], [4.981, 5.852, 13.823], [8.321, 4.098, 10.298], [8.449, 5.19, 11.525], [6.586, 3.835, 14.674], [1.899, 5.496, 12.458], [1.402, 0.935, 10.686], [10.331, 5.324, 7.69], [3.496, 3.433, 10.504], [0.788, 4.896, 10.224], [8.742, 2.758, 9.468], [5.039, 3.478, 12.614], [3.7, 4.014, 6.011], [5.883, 8.668, 9.248], [8.747, 10.394, 18.93], [1.878, 7.875, 22.102], [5.375, 1.192, 23.63], [0.127, 1.506, 21.804], [5.374, 3.999, 23.568], [3.41, 6.725, 16.83], [8.878, 2.625, 22.097], [4.991, 1.684, 18.166], [0.195, 7.496, 18.053], [1.875, 1.192, 23.625], [3.856, 4.434, 19.524], [8.636, 2.6, 19.834], [5.379, 9.252, 23.576], [5.378, 7.876, 22.107], [3.849, 3.363, 17.838], [4.167, 8.905, 17.838], [3.628, 10.541, 23.202], [1.988, 8.534, 19.937], [0.129, 10.543, 23.2], [8.628, 7.917, 13.635], [3.627, 1.507, 21.81], [8.878, 6.44, 23.627], [5.373, 6.439, 23.63], [7.131, 9.284, 21.625], [1.421, 7.562, 16.354], [0.127, 6.759, 21.808], [9.786, 1.555, 18.26], [6.987, 8.142, 17.769], [1.876, 6.439, 23.623], [3.627, 6.759, 21.807], [1.874, 3.999, 23.563], [7.127, 6.76, 21.815], [6.739, 3.276, 17.568], [3.621, 4.029, 21.613], [0.125, 5.288, 23.192], [5.804, 10.687, 19.254], [0.127, 9.279, 21.622], [8.456, 5.416, 19.191], [1.992, 3.864, 16.98], [3.623, 5.289, 23.194], [5.376, 2.625, 22.101], [0.732, 10.795, 18.662], [5.412, 5.567, 19.163], [7.129, 10.542, 23.206], [5.359, 2.917, 19.954], [1.876, 2.624, 22.094], [7.225, 9.236, 19.463], [1.88, 9.25, 23.571], [8.876, 4.001, 23.566], [0.122, 4.03, 21.609], [0.849, 0.353, 15.578], [5.286, 7.168, 17.886], [0.052, 9.057, 19.414], [10.496, 3.529, 17.866], [7.125, 4.033, 21.615], [7.127, 1.51, 21.816], [8.879, 9.251, 23.579], [0.878, 5.593, 16.381], [3.37, 0.954, 18.978], [7.125, 5.29, 23.199], [7.247, 3.973, 19.518], [3.731, 9.655, 19.614], [8.858, 8.104, 20.068], [8.882, 1.193, 23.627], [9.871, 5.448, 17.81], [2.095, 4.874, 18.877], [5.65, 5.721, 16.404], [9.647, 1.045, 16.396], [1.772, 2.007, 16.307], [3.636, 9.283, 21.62], [8.766, 6.713, 11.017], [8.878, 7.878, 22.107], [0.138, 8.868, 15.624], [8.56, 8.474, 16.215], [5.326, 8.145, 19.939], [5.001, 8.309, 15.418], [3.276, 7.741, 12.293], [6.68, 8.256, 14.192], [2.372, 6.984, 14.522], [3.602, 2.078, 14.67], [1.474, 7.313, 9.845], [1.426, 0.622, 13.731], [4.85, 0.718, 16.35], [3.963, 5.935, 15.296], [6.919, 4.486, 16.26], [3.194, 4.372, 15.379], [9.396, 7.979, 12.139], [8.468, 5.245, 16.409], [2.444, 9.541, 16.056], [4.182, 9.613, 16.187]]}, "run_times": ["melt and quench of 2 cells with the learned potential PET-MAD, 64 runs (162 atoms): 2,078 to 6,622 s each on 4 vCPUs (AMD EPYC, Intel Xeon).", "r²SCAN relaxation, 127 runs (162 atoms): 109 to 910 s each on 16 vCPUs (AMD EPYC, Intel Xeon).", "HSE06 single point, 3 runs (162 atoms): 580 to 706 s each on 16 vCPUs (AMD EPYC)."]}